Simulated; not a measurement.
{"formula": "Y5Au4Zn", "space_group": "P4/mmm", "property": "Mössbauer parameters", "of": {"nucleus": "197Au"}, "method": {"name": "r²SCAN", "program": "dft", "known_error": "Those of linear gold(I) were 11 to 38% too small, and those of square-planar gold(III) up to 1.9 mm/s off, most of all where the measured one is near zero."}, "notes": ["Spin–orbit coupling is left out, which can move the gradients at and beside Au. In our tests it moved some heavy elements' by next to nothing, and Bi's in Bi₂Se₃ by over half.", "The line was fitted to shifts from −1.47 to +2.45 mm/s, so one outside that range may be further off."], "caution": "Some of these results are doubtful; see the notes after them.", "values": {"sites": {"Au1": {"isomer_shift_mm_per_s": null, "quadrupole_splitting_mm_per_s": 0.12}, "Au2": {"isomer_shift_mm_per_s": null, "quadrupole_splitting_mm_per_s": -0.53, "Vzz_1e21_V_per_m2": -4.95, "asymmetry": 0, "Vzz_axis": "along c"}}}, "structure": {"cell": {"a": 3.594, "c": 17.764}, "sites": [["Y", "1a", 0, 0, 0], ["Y", "2g", 0, 0, 0.2008], ["Y", "2g", 0, 0, 0.4011], ["Au", "2h", 0.5, 0.5, 0.1008], ["Au", "2h", 0.5, 0.5, 0.3036], ["Zn", "1d", 0.5, 0.5, 0.5]], "relaxed_in": "r²SCAN", "starting_structure": "a calculated one from the Alexandria database"}, "ground_state": {"method": "r²SCAN", "program": "dft", "energy_above_hull_meV_per_atom": 30, "magnetic_order": "none"}, "notes_on_the_results": {"notes": ["The parameters are for atoms at rest. Velocities are for the γ ray of 77.3 keV. The splitting has the sign of eQVzz, for the ground level's tabulated quadrupole moment Q of +547 mb (Stone, IAEA, INDC(NDS)-0833, 2021). A site's number counts its element's sites in the structure's order.", "At Au1 the isomer shift comes out as +6.00 mm/s.", "At Au1, a coarser mesh of k-points changes the quadrupole splitting by 0.04 mm/s.", "So its gradient, in 10²¹ V/m², isn't given as a value: Vzz = +1.15 along c and η = 0.", "At Au2 the isomer shift comes out as +5.95 mm/s.", "At Au2, a coarser mesh of k-points changes the quadrupole splitting by 0.05 mm/s.", "By Löwdin's projections in the DFT code, Au1's d orbitals hold 9.60 electrons, and dxy + dx²−y² − (dxz + dyz)/2 − dz² is 0.00, with z along the axis of Vzz; Au2's d orbitals hold 9.60 electrons, and dxy + dx²−y² − (dxz + dyz)/2 − dz² is 0.00, with z along the axis of Vzz. These counts move charge from anions to cations, so they compare only between sites with like neighbours, and to about 0.03 electron. A positive imbalance makes Vzz more positive, but uneven p orbitals, which aren't counted, often outweigh it.", "The isomer shift is against a source in Pt, from the density at the nucleus by a straight line that is fitted to the measured shifts of 12 sites. It misses those by nearly a fifth of their range, so the shift isn't given as a value."]}, "run_times": {"this_property": ["r²SCAN single point with electric field gradients (10 atoms, 1,734 k-points): 67 s on 4 vCPUs (Intel Xeon).", "r²SCAN single point with electric field gradients on a coarser k-mesh as a check (10 atoms, 800 k-points): 1.8 min on 4 vCPUs (Intel Xeon).", "r²SCAN single point (10 atoms, 392 k-points): 30 s on 4 vCPUs (AMD EPYC).", "Together these used 13 vCPU-minutes."]}}